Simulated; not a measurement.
{"formula": "LaSc3Zn2", "space_group": "P4/mmm", "property": "orbital make-up of the electronic states", "method": {"name": "r²SCAN, with Löwdin's projections of the states", "program": "our DFT code", "known_error": "In our tests on 61 crystals, our DFT code and VASP agreed within 0.05 eV on a centre and 1 point on a share nine times in ten, but another choice of orbitals often changes a share by 10 to 60% of itself, and typically moves a centre by 0.1 eV, or by 0.3 for an early metal's d and 0.7 for a metal's p."}, "notes": ["Our DFT code projects the states on free atoms' orbitals, made orthogonal by Löwdin's method, and our own script averages over energy, so counts and shares are approximate.", "A shell's centre is the mean energy of the middle 80% of its filled states, over all its element's atoms, and its marks are the means around their 10% and 90% points. Its count includes its share of the bonds, so a formally empty shell has one too.", "In our tests against measurement (in arXiv:1505.05245 and arXiv:2007.11150), r²SCAN put the d states of Zn and Cd 1.6 to 3.2 eV too high.", "Energies are from the Fermi level, and states are counted down to −12 eV, or −17 for La 5d, Sc 3d and Zn 3d. A shell may have gaps between its marks, so its centre is a mean and needn't be a level. Weight in a distant band can pull a mark far out, and the centre too.", "Densities of states are of both spins, and are converged to about 5%, except beside narrow peaks and in dips. Those at the Fermi level are averaged over about 0.1 eV, so beside a steep edge they take in its tail.", "The rest of the states lies in shells that aren't named, such as most elements' outer s, or in no orbital, as between the atoms. Most metals' empty p shells aren't projected on, so their neighbours' counts and shares take in part of that weight.", "The d shells of La and Sc are wide enough to take in part of the neighbours' states, so their weight in the filled states and at the Fermi level can be too high.", "The f shell of La is empty in the free atom, so its count is mixed in from other states, and its weight in the filled states and at the Fermi level depends much on the projection."], "caution": "The crystal's structure or ground state is in some doubt; see the notes after the results.", "values": {"filled_shells": {"La 5d": {"electrons_per_atom": 2.8, "centre_eV": -1.01, "lower_mark_eV": -2.4, "upper_mark_eV": -0.3}, "La 4f": {"electrons_per_atom": 0.1, "centre_eV": -0.56, "lower_mark_eV": -1.5, "upper_mark_eV": -0.1}, "Sc 3d": {"electrons_per_atom": 2.0, "centre_eV": -1.24, "lower_mark_eV": -4.1, "upper_mark_eV": -0.2}, "Zn 3d": {"electrons_per_atom": 9.9, "centre_eV": -7.19, "lower_mark_eV": -7.3, "upper_mark_eV": -7.0}}, "states_at_the_fermi_level_per_eV_per_atom": 0.7, "mean_states_per_eV_per_atom_in_ranges_from_the_fermi_level": {"−1.5 to 0 eV": 0.94, "−0.3 to 0 eV": 0.84, "0 to 0.3 eV": 0.84, "0 to 1.5 eV": 1.09}, "shares_at_the_fermi_level_percent": {"Sc 3d": 60, "La 5d": 20, "La 4f": 3, "Zn 3d": 1, "the rest": 16}, "states_at_the_fermi_level_per_eV_per_atom_of_its_element": {"La 5d": 0.84, "La 4f": 0.12, "Sc 3d": 0.84, "Zn 3d": 0.013}}, "structure": {"cell": {"a": 3.386, "c": 11.725}, "sites": [["La", "1a", 0, 0, 0], ["Sc", "1d", 0.5, 0.5, 0.5], ["Sc", "2h", 0.5, 0.5, 0.221], ["Zn", "2g", 0, 0, 0.3596]], "relaxed_in": "r²SCAN", "starting_structure": "a calculated one from the Alexandria database"}, "ground_state": {"method": "r²SCAN", "program": "our DFT code", "energy_above_hull_meV_per_atom": 46, "magnetic_order": "antiferromagnetic"}, "notes_on_the_results": {"notes": ["Within 1.5 eV of the Fermi level the density of states, per eV and atom and averaged over about 0.1 eV, is highest (1.58) at +1.45 eV. Within 1.5 eV of the Fermi level it is lowest (0.65) at +0.65 eV.", "The remaining notes are on the crystal's structure and ground state.", "Only some starts reach its moments, and DFT often gives such a metal moments that the real one lacks, so this one's may not be real."]}, "run_times": {"this_property": ["Our DFT code, r²SCAN single point with density of states (12 atoms, 363 k-points, 1,083-point k-mesh for the density of states, spin-polarised): 41 s on 16 vCPUs (AMD EPYC)."]}}